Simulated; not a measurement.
{"film": "amorphous InGaZnO₄", "defect": "a proton", "series": "Protons in whole cells of amorphous In–Ga–Zn oxides, from film to film", "method": "Plane-wave PAW DFT in our DFT code, at the one k-point (¼, ¼, ¼) and at the film's own fixed lattice. r²SCAN found the structures, with the middle of a smooth cutoff at 330 eV in the searches and then at 540 eV. HSE06, DD-PBE0 and HISS are single points at those structures, at 510 eV. DD-PBE0 has 1/ε∞ = 0.276 of exact exchange, by the film's calculated ε∞, and HISS is a double range-separated hybrid. An even number of electrons was relaxed without spin, and then tested for a lower magnetic state in r²SCAN, but not in the hybrids. \"HSE06, relaxed\" has each structure converged again in HSE06. The search alone was at the k-point (½, ½, ½). A site is named by the metals about its O in the perfect film. The proton was relaxed from three starts on every O, and from more on the lower ones, with no anneal of the film. The hydride was relaxed in holes throughout the cell, and again about the lowest. A minimum or a hop wasn't kept if its atoms that move over 0.5 Å are 20 or more, and form a chain across the cell, and so join their own images. A glass can relax for good when it's disturbed. So at low or limiting minima the defect was undone and the film relaxed, and any gain of over 0.05 eV was added back there, and at each minimum that is nearer to that film than to the first. That test can miss a gain, so a low site may still owe some of its depth to one. It can also find a gain that a form hadn't taken, which puts that form too high. At −1, H was also searched throughout the cell as a hydroxyl beside two electrons that metals trap, mostly by drawing two metals together as the O between them made way. That search was at (¼, ¼, ¼), and passed over any form whose undoing left the glass itself lower. Each such form has its own correction for images. It had no hops, so how fast it arises is unknown. The table's energies are r²SCAN single points at 540 eV on the search's structures. An O's lowest minimum may also be one that the search for hops came upon, and the low sites were searched hardest. The cell's lowest were relaxed again at 540 eV. A linear fit of ours, of the hybrids' energies to interatomic distances, then picked any further minima of charge +1 that a hybrid might put under the lowest, and up to three of those were converged too. One was passed over if it lay in another relaxed film, or if its own or a neighbour's undoing showed a gain in r²SCAN, or by that fit one of over half its depth in a hybrid. No value is the fit's. A formation energy has the Fermi level at the same method's conduction edge, with the atoms at rest, counts O from ½O₂ and H from ½H₂, and has Kumagai and Oba's correction for a charge's images, as the mean over the cell's converged structures at that charge. The level is the Fermi level at which the lowest forms that were found at the two charges tie, wherever they lie in the cell. It's counted from that edge, so one in the gap is negative. Lengths, charges and harmonic wavenumbers are r²SCAN's. In, Ga and Zn count as bonded to O within 2.65, 2.35 and 2.5 Å, and to H within 2.45, 2.2 and 2.25. A bond to O is broken or made if it passes that by 0.15 Å on both sides.", "film's_making": "The film is modelled by 8 cubic, periodic and stoichiometric cells of 168 atoms, with no surface and no hydrogen of their own. A learned potential cooled each from a melt, at 10 K/ps from 1,900 to 700 K, at no pressure. r²SCAN relaxed the cells to zero pressure, though a cube keeps a shear stress of about 1 GPa, and aged them: it put a vacancy (neutral, and +2) or a proton at each O, or a hydride beside each metal atom, relaxed, undid that and relaxed again, and kept any form that was over 0.04 eV lower with no O–O or metal–metal bond. A wider search can still find lower ones. A sputtered or ALD film isn't made so, and its structure may differ.", "known_errors": "In six cells of different compositions, r²SCAN's search for the proton went on with more starts at every O and about 70% more hops, which lowered the lowest site in one, by 0.06 eV. An anneal by a learned potential, of 32 ps at up to 900 K, then led to a deeper site in two, by 0.12 and 0.18 eV (9 and 15% of the long-range barrier), or in all six, by up to 0.5, if changes that span the cell count. None of those cells was of lowered density. Some of a site's depth in a hybrid may be a gain of the film's that r²SCAN lacks. The remaining tests were of defects at single sites in such films. Forms in five compositions were relaxed again in cells eight times as large, in r²SCAN at the lower cutoff and with no new search. Some bare vacancies then gave their electrons to the band, and fell by 0.4 to 1.5 eV (30% of r²SCAN's gap or more), so the small cell can hold forms that a film wouldn't. They were all three neutral ones whose filled level lay within 0.3 eV of the conduction edge, three of 13 from there to 0.7, and seven of nine at +1 within 0.6, but none of 13 deeper forms. With electrons kept at the defect, 39 levels moved by 0.05 eV (root mean square; 4% of that gap), and 81 formation energies by 0.06, but 20 others, in which more than five atoms move over 0.5 Å, by 0.18 (15%). At the same structures, 16 r²SCAN levels differed in VASP by 0.04 eV, and 40 formation energies by 0.07 (root mean squares; 3 and 5% of the gap). From each method's conduction edge, 29 levels lay on average 0.57 eV higher in r²SCAN than in the RPA with G₀W₀'s edge, and 0.40 higher in HSE06 (19 and 14% of G₀W₀'s gap). DD-PBE0's and HISS's differed from the RPA's by 2 and 5% of it (root mean squares), though their gaps are 17% wider. Those tests were made before the hydroxyl was searched at −1. With about twice the starts its energy stayed within 0.05 eV at 17 of 24 sites, fell at six, by up to 0.3 eV (about 25% of r²SCAN's gap), and rose at one, by 0.4. A site then also starts from the whole cell's other minima, which lowered about one in eight, by a median of 0.3 eV and up to 1.2. Others may be missed by as much. In cells eight times as large, 20 forms with two electrons trapped beside one H were relaxed again too. Five of the nine whose filled level lay over r²SCAN's conduction edge or within 0.3 eV of it gave them to the band, but none of 11 deeper ones. With their electrons kept, their levels moved by 0.05 eV (root mean square; 3% of r²SCAN's gap). With the hydroxyl, 13 r²SCAN levels differed in VASP by 0.02 eV (2% of the gap), and 11 lay on average 0.57 eV over the RPA's, HSE06's 0.36 over, DD-PBE0's 0.04 under and HISS's 0.06 over (19, 12, 1 and 2% of G₀W₀'s gap). The correction for images puts its whole charge at the H, which by a model of two point charges lowers its level by about 0.02 eV.", "lab_check": "We found no measured thermodynamic level or formation energy of this defect in an amorphous film, so those and their trends with composition are unchecked. r²SCAN and HSE06 make H a shallow donor in crystalline ZnO, In₂O₃ and β-Ga₂O₃, as H or muonium is observed to be, while DD-PBE0 and HISS put its (+1/−1) level 0.3 eV under β-Ga₂O₃'s conduction edge. In dense amorphous InGaZnO₄ each method makes the lowest H⁺ stabler than the lowest H⁻ up to the conduction edge, in all eight cells, and in HSE06 no neutral atom was stable at any of 58 sites, as measured carriers and muons imply. A hydroxyl beside two trapped electrons, which was searched after that check, is stabler than the cell's lowest H⁺ at the edge in one of them in DD-PBE0 and HISS, and in none in r²SCAN or HSE06. With no bar set, H⁻'s filled level there (at the 50 or so sites where it stood out from the valence band) was on average 27% shallower in HSE06 than a measured state that grows with H but may be OH's, and 3 to 6% deeper in HISS and DD-PBE0. Five of hydrogen's harmonic wavenumbers in crystalline ZnO and In₂O₃ were 5.3% from measured ones in r²SCAN (root mean square, with the stretches' anharmonicity taken out), which just misses our bar of 5%. HSE06's gap of amorphous InGaZnO₄ is 21% under measured ones, and DD-PBE0's and HISS's are 8 to 9% over.", "cell": {"name": "cell 5", "atoms": "In24 Ga24 Zn24 O96", "side_Å": 12.84, "film's_density_g/cm³": 5.84, "defects_per_cm³": "5e+20"}, "table_in_r²SCAN": {"columns": "the O and its metals; and at its lowest minimum, H's distances to that O and to the next in Å, the furthest move of an atom of the film in Å, and the energy. Energies are in eV, over the table's lowest.", "rows": ["72 GaZn3 0.976 2.02 1.1 0.24", "73 InZn2 0.971 2.33 0.3 0.39", "74 InZn3 0.995 1.64 0.4 0.27", "75 Ga2Zn 0.985 1.84 0.8 0.32", "77 GaZn3 1.001 1.67 1.1 0.93", "78 GaZn2 0.999 1.76 0.4 0.37", "79 InGaZn 1.010 1.60 0.3 0.53", "80 InZn3 1.008 1.61 0.6 0.80", "81 InZn3 1.000 1.70 0.9 0.66", "82 InGaZn 0.969 2.66 0.2 1.10", "83 In2GaZn 0.970 2.16 0.8 0.36", "84 In3Zn 0.994 1.82 0.5 1.45", "85 InGaZn2 0.983 1.86 0.7 1.10", "86 InGaZn 0.969 2.40 0.2 0.60", "87 InGaZn 0.974 2.16 0.6 1.00", "88 InGaZn2 0.970 2.21 0.3 1.48", "89 InZn3 0.986 1.82 1.0 0.59", "90 In3Ga 1.024 1.43 0.6 0.52", "91 InGaZn2 0.993 1.76 1.8 0.71", "93 InGa2 0.993 1.69 0.2 0.31", "94 In3Ga 1.027 1.49 0.9 0.99", "95 InGa3 1.048 1.48 0.8 1.11", "96 InGa2Zn 0.974 2.00 1.0 1.19", "97 In2Ga2 1.019 1.54 0.4 1.71", "98 GaZn2 0.982 2.01 1.0 0.31", "99 InZn3 0.967 2.44 1.2 1.22", "100 InGaZn 0.968 2.23 0.2 0.60", "101 InGaZn 1.023 1.60 0.5 0.43", "102 In2GaZn 0.969 2.28 0.4 0.79", "103 InGaZn2 0.977 2.31 0.6 0.80", "104 In3Ga 0.978 2.37 0.9 1.08", "105 Ga2Zn 0.978 2.20 0.3 0.63", "106 In3Zn 0.975 2.12 0.6 1.18", "107 GaZn2 0.987 1.73 0.4 0.34", "108 InGaZn 1.018 1.62 0.6 0.59", "109 In2Ga 0.973 2.28 0.4 1.33", "110 InGa3 0.989 1.79 0.4 1.48", "111 In2Ga 1.018 1.50 0.6 0.41", "112 In2Ga 1.001 1.68 1.4 0.68", "113 GaZn3 0.977 1.85 0.4 1.00", "114 In2Ga 0.991 1.71 0.4 0.47", "115 In2Zn2 0.987 1.96 1.7 0.79", "116 In2Ga 0.977 2.48 0.3 1.06", "117 In2Ga 1.020 1.53 0.3 0.66", "118 Ga2Zn 1.007 1.70 1.1 0.88", "119 Ga2Zn2 0.978 1.90 0.6 0.75", "120 InGaZn 0.975 2.47 0.4 0.87", "122 In3Ga 0.993 1.65 0.8 1.08", "123 In2Zn2 0.995 1.79 1.2 0.52", "124 In2Ga2 0.984 1.81 0.5 1.55", "125 Ga2Zn2 0.990 1.94 1.3 0.80", "126 In2Ga 0.966 2.40 1.0 0.04", "127 In2GaZn 0.999 1.71 0.8 1.30", "128 InGaZn 0.998 1.79 0.5 0.90", "129 In2Zn 0.985 1.84 0.3 0.54", "130 InZn3 0.970 2.46 0.9 1.11", "131 Ga2Zn2 0.976 1.94 0.6 0.95", "132 In2Ga 0.980 2.06 0.2 1.20", "133 InGaZn2 0.971 1.94 1.0 0.91", "134 Ga2Zn2 0.984 1.97 0.7 1.58", "135 In3Ga 0.983 2.05 0.8 1.34", "136 InGaZn 0.981 1.91 0.8 0.00", "137 InGa2Zn 0.983 1.84 1.0 0.58", "138 In3Zn 1.011 1.59 0.9 0.62", "139 In2GaZn 0.988 1.79 0.5 1.16", "140 InGaZn 0.989 1.88 0.6 1.02", "141 GaZn3 1.023 1.57 0.6 0.66", "142 InGaZn 0.996 1.73 0.6 0.27", "143 In2GaZn 1.041 1.58 1.6 1.37", "144 In2Ga2 1.005 1.67 0.5 1.21", "145 In2Zn 0.975 1.77 0.6 0.86", "146 In2Ga2 0.975 2.27 0.7 1.78", "147 In3Ga 0.998 1.82 0.8 1.10", "148 In2Ga 0.982 2.09 0.3 1.28", "149 InGaZn2 0.969 2.57 0.5 0.98", "150 InGa2 1.046 1.45 0.8 1.23", "151 Ga2Zn 0.972 2.15 0.7 0.96", "152 InGaZn 0.983 1.85 0.3 0.90", "153 In3Zn 0.986 1.67 0.3 0.93", "154 In2Ga 0.990 1.79 0.9 1.03", "155 InGa2 0.982 1.82 1.0 0.99", "156 InGa2Zn 0.972 2.52 1.1 1.04", "157 Ga3 0.974 2.27 0.2 1.65", "158 In2GaZn 0.971 2.01 0.4 1.32", "159 Ga2Zn 1.042 1.59 0.3 1.40", "160 In2Zn2 0.980 2.25 1.0 0.84", "161 In2Ga 0.987 1.92 0.4 1.49", "162 Ga2Zn 1.016 1.66 0.8 1.42", "163 In3Zn 1.014 1.63 0.4 0.81", "164 InZn3 1.032 1.53 0.7 0.21", "165 InGaZn 0.990 1.87 0.8 0.77", "166 In2Zn2 0.970 2.29 0.8 0.17", "167 InGaZn2 0.995 1.92 0.9 1.22"], "mean_eV": 0.88, "standard_deviation_eV": 0.4, "mean_by_metals_eV": {"GaZn2": "0.34 at 3 sites", "In2Zn2": "0.58 at 4 sites", "InGaZn": "0.68 at 14 sites", "InZn3": "0.69 at 7 sites", "GaZn3": "0.71 at 4 sites", "InGa2": "0.85 at 3 sites", "In2Ga": "0.88 at 11 sites", "InGa2Zn": "0.93 at 3 sites", "Ga2Zn": "0.94 at 6 sites", "In3Zn": "1.00 at 5 sites", "Ga2Zn2": "1.02 at 4 sites", "In3Ga": "1.02 at 6 sites", "InGaZn2": "1.03 at 7 sites", "In2GaZn": "1.05 at 6 sites", "In2Ga2": "1.56 at 4 sites"}}, "O_on_which_no_minimum_was_kept": {"InGa2": 1, "In3Ga": 1, "In2Zn": 1}, "cell's_gap_eV": {"r²SCAN": 1.36, "HSE06": 2.48, "DD-PBE0": 3.43, "HISS": 3.39, "HSE06, relaxed": 2.52}, "lowest_at_charge_+1": [{"site": "O 136 (InGaZn)", "its_metals_in_the_perfect_film_(and_how_many_O_each_has)": "Ga at 1.83 Å (4 O), Zn at 2.07 Å (5 O), In at 2.25 Å (6 O)", "hydrogen_is": "a hydroxyl", "hydrogen": [{"nearest_O_Å": 0.981, "next_O_Å": 1.91, "between_those_O_Å": 2.73, "nearest_O's_metals": "Ga at 1.87 Å (4 O), In at 2.33 Å (6 O)", "Bader_charge_e": 0.62}], "H's_wavenumbers_cm⁻¹": [3445, 892, 814], "film's_change": {"furthest_move": "Zn by 0.84 Å", "move_over_0.5_Å": "1 Zn, 1 In and 1 O", "bonds_broken": "2 In–O and 2 Zn–O", "bonds_made": "1 In–O and 1 Zn–O"}, "atoms_within_3.5_Å_xyz": "H 0.00 0.00 0.00; O 0.16 0.97 0.05; O -1.04 -1.26 -0.99; Ga 0.49 1.76 1.71; Zn -2.43 -0.80 0.29; O 0.59 -1.68 2.04; In -1.50 1.87 -1.31; O 1.75 -2.27 -0.44; Zn 2.66 -0.19 -1.38; Zn -0.38 -0.89 -2.88; O -2.88 1.14 0.13; O 1.35 0.30 -2.86; In -0.23 -3.11 -0.63", "formation_energy_eV": {"r²SCAN": -1.16, "HSE06": -0.98, "DD-PBE0": -0.58, "HISS": -0.59, "HSE06, relaxed": -0.97}}, {"site": "O 126 (In2Ga)", "its_metals_in_the_perfect_film_(and_how_many_O_each_has)": "Ga at 1.85 Å (4 O), In at 2.06 Å (5 O), In at 2.13 Å (6 O)", "hydrogen_is": "a hydroxyl", "hydrogen": [{"nearest_O_Å": 0.965, "next_O_Å": 2.4, "between_those_O_Å": 3.36, "nearest_O's_metals": "In at 2.12 Å (6 O), In at 2.12 Å (6 O)", "Bader_charge_e": 0.57}], "H's_wavenumbers_cm⁻¹": [3739, 918, 593], "film's_change": {"furthest_move": "Zn by 0.98 Å", "move_over_0.5_Å": "1 Zn, 2 Ga and 3 O", "bonds_broken": "2 Ga–O and 3 Zn–O", "bonds_made": "2 In–O, 2 Ga–O and 2 Zn–O"}, "atoms_within_3.5_Å_xyz": "H 0.00 0.00 0.00; O 0.65 0.31 -0.65; O -1.40 -1.11 1.61; O -0.07 1.74 1.68; O -2.16 0.34 -1.21; In 1.63 1.86 0.41; In -0.45 0.41 -2.46; Zn -0.09 -2.39 1.02; Ga -1.58 0.76 1.95; O 1.69 -2.10 0.29; Ga 1.56 -2.00 -1.54; O -0.02 -1.76 -2.46", "formation_energy_eV": {"r²SCAN": -1.13, "HSE06": -0.85, "DD-PBE0": -0.46, "HISS": -0.45, "HSE06, relaxed": -0.8}}], "lowest_H⁻_at_charge_−1,_from_155_starts": [{"hydrogen_is": "H on metal", "hydrogen": [{"nearest_O_Å": 2.528, "its_metals": "Zn at 1.62 Å (3 O), Zn at 1.71 Å (3 O)", "Bader_charge_e": -0.42}], "H's_wavenumbers_cm⁻¹": [1571, 1182, 582], "film's_change": {"furthest_move": "Zn by 1.09 Å", "move_over_0.5_Å": "1 Zn and 1 O", "bonds_broken": "3 Zn–O", "bonds_made": "1 In–O, 1 Ga–O and 1 Zn–O"}, "atoms_within_3.5_Å_xyz": "H 0.00 0.00 0.00; Zn -0.94 -0.14 -1.31; Zn -0.69 -0.96 1.24; O -0.80 2.07 1.21; Ga 2.76 0.38 -0.29; O 0.59 -2.61 0.93; O -2.39 -1.56 0.49; O 0.45 -0.62 2.80; O -0.02 0.73 -2.82; O 2.05 2.03 -0.64; O -0.73 -1.90 -2.16; O 2.45 -0.85 -1.61; O -2.74 0.83 -1.15; O 2.82 -0.60 1.26; Ga 1.88 -1.95 2.14; In 0.59 -3.22 -1.09; In 0.69 3.39 0.26; In -2.45 2.50 0.07", "formation_energy_eV": {"r²SCAN": 0.62, "HSE06": 0.54, "DD-PBE0": 0.13, "HISS": 0.22, "HSE06, relaxed": 0.51}}, {"hydrogen_is": "H on metal", "hydrogen": [{"nearest_O_Å": 2.598, "its_metals": "Ga at 1.69 Å (3 O), Zn at 1.74 Å (4 O)", "Bader_charge_e": -0.47}], "H's_wavenumbers_cm⁻¹": [1527, 1062, 679], "film's_change": {"furthest_move": "Ga by 0.97 Å", "move_over_0.5_Å": "1 Ga and 1 In", "bonds_broken": "1 In–O and 1 Ga–O", "bonds_made": "2 In–O"}, "atoms_within_3.5_Å_xyz": "H 0.00 0.00 0.00; Ga 1.67 0.16 -0.22; Zn -1.18 -0.29 -1.24; Zn -1.48 -0.37 1.83; O -1.41 1.58 1.50; O 1.97 -1.21 -1.45; O 1.84 1.95 -0.65; O -0.17 0.64 -2.70; O 2.46 -0.57 1.27; O -2.49 -1.38 0.49; O 0.47 -2.71 0.99; O 0.17 -0.52 2.91; O -0.92 -1.96 -2.17; Ga 1.46 -1.81 2.22; O -2.91 0.82 -1.16; In 0.58 -3.14 -1.06", "formation_energy_eV": {"r²SCAN": 0.64, "HSE06": 0.47, "DD-PBE0": 0.05, "HISS": 0.06, "HSE06, relaxed": 0.43}}], "level_(+1/−1)_with_H⁻_alone_at_−1,_from_the_conduction_edge_eV": {"r²SCAN": 0.89, "HSE06": 0.72, "DD-PBE0": 0.32, "HISS": 0.32, "HSE06, relaxed": 0.7}, "methods_agree_on_its_sign": true, "lowest_hydroxyls_beside_two_trapped_electrons_at_charge_−1,_from_402_starts": [{"hydrogen_is": "a hydroxyl", "hydrogen": [{"nearest_O_Å": 0.983, "next_O_Å": 1.78, "between_those_O_Å": 2.63, "nearest_O's_metals": "Ga at 1.88 Å (4 O), Zn at 2.27 Å (5 O)", "Bader_charge_e": 0.6}], "trapped_electrons": {"of_the_highest_filled_level": "In with 3 O has 20% (and gains 0.62 e), In with 4 O has 16% (and gains 0.48 e)", "closest_of_those_metals": "In–In at 2.80 Å, against 3.50 in the perfect film"}, "H's_wavenumbers_cm⁻¹": [3375, 1106, 724], "film's_change": {"furthest_move": "O by 2.15 Å", "move_over_0.5_Å": "2 O, 1 Zn, 2 Ga and 2 In", "bonds_broken": "4 In–O, 2 Ga–O and 2 Zn–O", "bonds_made": "2 In–O, 2 Ga–O and 3 Zn–O"}, "atoms_within_3.5_Å_xyz": "H 0.00 0.00 0.00; O -0.24 -0.32 0.90; O -0.37 -0.17 -1.73; Zn -1.19 -1.69 -0.64; Ga 1.02 0.37 2.12; O 2.28 -0.88 -0.66; Ga 1.45 -0.12 -2.16; In -1.13 2.25 0.97; Ga 1.80 -2.49 0.05; O 2.60 0.94 1.39; O 0.31 -2.99 -0.95; O 0.14 1.91 2.61; O 0.93 3.16 0.23; In -2.39 1.94 -1.51", "formation_energy_eV": {"r²SCAN": -0.19, "HSE06": -0.48, "DD-PBE0": -0.9, "HISS": -0.85, "HSE06, relaxed": -0.54}, "notes": ["Converging it again in HSE06 moved an atom by 0.8 Å, to another structure, whose energy is the one given.", "It came from the search at a single site, whose runs are in that one's record.", "The film doesn't go back once this form is undone, but in r²SCAN stays 1.10 eV over where it began, which could hide a gain of its own."]}, {"hydrogen_is": "a hydroxyl", "hydrogen": [{"nearest_O_Å": 1.014, "next_O_Å": 1.48, "between_those_O_Å": 2.49, "nearest_O's_metals": "Ga at 2.07 Å (5 O), In at 2.16 Å (4 O), In at 2.16 Å (6 O)", "Bader_charge_e": 0.63}], "trapped_electrons": {"of_the_highest_filled_level": "In with 4 O has 18% (and gains 0.56 e), In with 4 O has 16% (and gains 0.54 e)", "closest_of_those_metals": "In–In at 2.74 Å, against 3.50 in the perfect film"}, "H's_wavenumbers_cm⁻¹": [2697, 1246, 1091], "film's_change": {"furthest_move": "O by 2.08 Å", "move_over_0.5_Å": "3 O, 1 Zn, 1 Ga and 2 In", "bonds_broken": "4 In–O, 1 Ga–O and 2 Zn–O", "bonds_made": "2 In–O, 2 Ga–O and 2 Zn–O"}, "atoms_within_3.5_Å_xyz": "H 0.00 0.00 0.00; O 0.51 -0.42 -0.77; O -0.68 0.65 1.14; In -1.84 -1.01 1.38; Ga 0.83 1.20 2.07; Ga -0.25 0.38 -2.52; In 2.40 0.62 -0.91; O 2.36 0.50 1.29; O -0.47 2.03 -1.78; In 0.73 -2.57 -0.75; In -0.98 2.70 0.08; O -0.88 -2.72 0.68; O -1.38 -1.10 -2.65; O -3.15 -0.69 -0.17; O 0.48 2.97 1.59; O 1.58 0.44 -2.99", "formation_energy_eV": {"r²SCAN": -0.11, "HSE06": -0.42, "DD-PBE0": -0.84, "HISS": -0.8, "HSE06, relaxed": -0.44}, "notes": ["The film doesn't go back once this form is undone, but in r²SCAN stays 1.18 eV over where it began, which could hide a gain of its own."]}], "that_level_with_the_lower_of_H⁻_and_a_hydroxyl_beside_two_trapped_electrons_eV": {"r²SCAN": 0.49, "HSE06": 0.25, "DD-PBE0": -0.16, "HISS": -0.13, "HSE06, relaxed": 0.22}, "methods_agree_on_that_one's_sign": false, "notes": ["In the search, the defect was undone at 41 minima of charge +1, and the film gained under 0.05 eV at each."], "run_times": ["rough r²SCAN relaxations of a search, in our DFT code, 161 runs (168 to 169 atoms): 52 to 2,725 s each on 4 vCPUs (AMD EPYC, Intel Xeon).", "r²SCAN single points at the search's sites, with the search for lower states, in our DFT code, 4 runs (169 atoms): 75 to 108 s each on one H200.", "rough r²SCAN relaxations of a search, in our DFT code, 18 runs (169 atoms): 31 to 58 s each on one H200.", "rough r²SCAN relaxations of a search, in our DFT code, 2 runs (169 atoms): 34 to 37 s each on one H100.", "r²SCAN relaxation and single point, in our DFT code, 8 runs (168 to 169 atoms): 12 to 18 s each on one H200.", "single points in HSE06, DD-PBE0, HISS, with the search for lower states, in our DFT code, 15 runs (168 to 169 atoms): 36 to 55 s each on one H200.", "HSE06 relaxation and single point, in our DFT code, 7 runs (168 to 169 atoms): 19 to 28 s each on one H200.", "single points in HSE06, DD-PBE0, HISS, with the search for lower states, in our DFT code, 9 runs (169 atoms): 37 to 56 s each on one H100.", "HSE06 relaxation and single point, in our DFT code, 4 runs (169 atoms): 23 to 31 s each on one H100.", "single points in r²SCAN, HSE06, DD-PBE0, HISS, with the search for lower states, in our DFT code (168 atoms): 130 s on one H100.", "single points in HSE06, with the search for lower states, in our DFT code (168 atoms): 35 s on one H200.", "the whole cell's rough r²SCAN force constants, by finite differences, in our DFT code, 15 runs (169 atoms): 114 to 171 s each on one H200.", "r²SCAN saddle search and single point, in our DFT code, 4 runs (169 atoms): 13 to 21 s each on one H100.", "HSE06 saddle search and single point, in our DFT code, 2 runs (169 atoms): 32 to 39 s each on one H100.", "HSE06 saddle search and single point, in our DFT code, 10 runs (169 atoms): 26 to 35 s each on one H200.", "r²SCAN saddle search and single point, in our DFT code, 8 runs (169 atoms): 13 to 21 s each on one H200.", "the whole cell's rough r²SCAN force constants, by finite differences, in our DFT code, 5 runs (169 atoms): 132 to 155 s each on one H100.", "the molecule H₂ in each method, in our DFT code (2 atoms): 114 s on 8 vCPUs (AMD EPYC).", "r²SCAN saddle search and single point, in our DFT code (169 atoms): 501 s on 8 vCPUs (Intel Xeon).", "r²SCAN relaxation and single point, in our DFT code, 4 runs (168 to 169 atoms): 187 to 288 s each on 8 vCPUs (AMD EPYC, Intel Xeon).", "r²SCAN force constants by finite differences, in our DFT code, 6 runs (169 atoms): 10 to 16 s each on one H200.", "r²SCAN force constants by finite differences, in our DFT code (169 atoms): 16 s on one H100.", "r²SCAN force constants by finite differences, in our DFT code, 3 runs (169 atoms): 289 to 569 s each on 8 vCPUs (AMD EPYC, Intel Xeon)."]}